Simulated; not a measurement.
{"material": "amorphous Ta₀.₆Hf₀.₄O₂.₃ on GaN", "family": "amorphous insulators on GaN and silicon carbide", "design": {"channel": "GaN", "host": "Ta", "guest": "Hf", "share": 0.4, "nitrogen": 0}, "what": "one periodic stack of amorphous Ta₀.₆Hf₀.₄O₂.₃ and GaN(0001), with two interfaces", "formula": "Ga120Hf12Ta18H18N120O78", "method": "Quenched from the melt with the learned potential PET-MAD, and partly relaxed in r²SCAN with the channel's inner planes held. The barriers use this stack's line-up, HSE06 edges for the channel, and dielectric-dependent PBE0 edges for the vibrating glass. The channel is two mirrored halves, whose backs are capped with hydrogen and face each other across a gap.", "check_against_measurements": {"summary": "Barriers for holes were compared with 18 photoemission values from three groups, mostly of simple oxides on GaN. A change of insulator within one group's values was 0.63 eV off, against 1.03 eV for predicting no change, but among the metal oxides alone it was hardly better than predicting no change. Barriers for electrons failed the same check (1.6 eV off, no better than no change), and oxynitrides, the interface's own dipole and the other properties are unchecked.", "properties": {"barrier for holes": {"bar": "missed, with an error in a change of 0.63 eV, where 0.5 was allowed and predicting no change gives 1.03", "least_change_taken_as_resolved": "0.65 eV"}}, "failed": {"barrier for electrons": "an error in a change of 1.63 eV, against a bar of 0.50 and 1.60 for predicting no change"}}, "known_limit": "Against 12 measured cases on GaN and SiC, ten of this method's conduction edges were within about 0.8 eV, as often high as low. MgO's was about 3 eV too low, and that of an oxide of Al and Ti 1.5 eV too high. So a change in the barrier for electrons between insulators was no better than predicting none.", "caveats": ["By our own rule, a cell is partly crystallised if its cations' strongest Bragg peak is over half a perfect crystal's. Glassy ones have 0.15 to 0.4 of it, and some lie between.", "The hybrid's gaps of these glasses can miss those of real films by about 2 eV either way. Silica's is 9.9 eV against a measured 8.9 (Afanas'ev and Stesmans, 2000), and MgO's barriers on GaN are 2.3 eV for holes and 0.1 for electrons, against a measured 1.2 and 2.8 (Supardan and colleagues, 2019)."], "against_photoemission": "This very pair wasn't compared. In the check's Ta₂O₅ on GaN, the insulator's conduction edge over the channel's valence edge is 0.78 eV above one group's measured value, and the barrier for holes is 0.44 eV above one group's measured value. This design may miss by another amount.", "quench_ps": 13.8, "partly_crystallised": false, "strongest_bragg_peak_of_the_cations": 0.297, "barriers_ev": {"electrons": 1.657, "holes": 0.824}, "r2scan_gap_at_one_k_point_ev": 2.241, "largest_force_left_ev_angstrom": 0.057, "structure_from_learned_potential": {"lattice_angstrom": [[9.567, 5.524, 0.0], [-9.567, 5.524, 0.0], [0.0, 0.0, 46.037]], "sites_fractional": [["Ga", 0.0057, 0.5048, 0.6067], ["Ga", 0.1705, 0.8393, 0.6094], ["Ga", 0.0012, 0.0055, 0.6086], ["Ga", 0.169, 0.3369, 0.6078], ["Ga", 0.3386, 0.6739, 0.6106], ["Ga", 0.3323, 0.1683, 0.6091], ["Ga", 0.5037, 0.5081, 0.6116], ["Ga", 0.6699, 0.8373, 0.6082], ["Ga", 0.5051, 0.0075, 0.6088], ["Ga", 0.674, 0.3412, 0.6079], ["Ga", 0.8355, 0.6686, 0.6098], ["Ga", 0.8352, 0.1694, 0.6073], ["N", 0.1736, 0.674, 0.5958], ["N", 0.3365, 0.0039, 0.5955], ["N", 0.1678, 0.1697, 0.594], ["N", 0.3371, 0.5064, 0.5963], ["N", 0.5032, 0.8393, 0.5956], ["N", 0.5026, 0.3392, 0.5977], ["N", 0.6703, 0.6697, 0.5957], ["N", 0.8344, 0.0023, 0.5943], ["N", 0.6697, 0.1733, 0.5941], ["N", 0.8388, 0.5059, 0.5942], ["N", 0.002, 0.8368, 0.5965], ["N", 0.0025, 0.3367, 0.5948], ["Ga", 0.1686, 0.6683, 0.5531], ["Ga", 0.3338, 0.0005, 0.5531], ["Ga", 0.1666, 0.1667, 0.5525], ["Ga", 0.3344, 0.5013, 0.5535], ["Ga", 0.5003, 0.8341, 0.5532], ["Ga", 0.5001, 0.3344, 0.5538], ["Ga", 0.6671, 0.6666, 0.5533], ["Ga", 0.8335, 0.9999, 0.5525], ["Ga", 0.6668, 0.1673, 0.5524], ["Ga", 0.8338, 0.5009, 0.5524], ["Ga", 0.0, 0.8336, 0.5534], ["Ga", 0.0003, 0.3334, 0.5524], ["N", 0.0, 0.5, 0.5391], ["N", 0.1667, 0.8333, 0.5391], ["N", 0.0, 0.0, 0.5391], ["N", 0.1667, 0.3333, 0.5391], ["N", 0.3333, 0.6667, 0.5391], ["N", 0.3333, 0.1667, 0.5391], ["N", 0.5, 0.5, 0.5391], ["N", 0.6667, 0.8333, 0.5391], ["N", 0.5, 0.0, 0.5391], ["N", 0.6667, 0.3333, 0.5391], ["N", 0.8333, 0.6667, 0.5391], ["N", 0.8333, 0.1667, 0.5391], ["Ga", 0.0, 0.5, 0.4966], ["Ga", 0.1667, 0.8333, 0.4966], ["Ga", 0.0, 0.0, 0.4966], ["Ga", 0.1667, 0.3333, 0.4966], ["Ga", 0.3333, 0.6667, 0.4966], ["Ga", 0.3333, 0.1667, 0.4966], ["Ga", 0.5, 0.5, 0.4966], ["Ga", 0.6667, 0.8333, 0.4966], ["Ga", 0.5, 0.0, 0.4966], ["Ga", 0.6667, 0.3333, 0.4966], ["Ga", 0.8333, 0.6667, 0.4966], ["Ga", 0.8333, 0.1667, 0.4966], ["N", 0.1667, 0.6667, 0.4827], ["N", 0.3333, 1.0, 0.4827], ["N", 0.1667, 0.1667, 0.4827], ["N", 0.3333, 0.5, 0.4827], ["N", 0.5, 0.8333, 0.4827], ["N", 0.5, 0.3333, 0.4827], ["N", 0.6667, 0.6667, 0.4827], ["N", 0.8333, 1.0, 0.4827], ["N", 0.6667, 0.1667, 0.4827], ["N", 0.8333, 0.5, 0.4827], ["N", 0.0, 0.8333, 0.4827], ["N", 1.0, 0.3333, 0.4827], ["Ga", 0.1667, 0.6667, 0.4402], ["Ga", 0.3333, 1.0, 0.4402], ["Ga", 0.1667, 0.1667, 0.4402], ["Ga", 0.3333, 0.5, 0.4402], ["Ga", 0.5, 0.8333, 0.4402], ["Ga", 0.5, 0.3333, 0.4402], ["Ga", 0.6667, 0.6667, 0.4402], ["Ga", 0.8333, 1.0, 0.4402], ["Ga", 0.6667, 0.1667, 0.4402], ["Ga", 0.8333, 0.5, 0.4402], ["Ga", 0.0, 0.8333, 0.4402], ["Ga", 1.0, 0.3333, 0.4402], ["N", 0.0, 0.5, 0.4263], ["N", 0.1667, 0.8333, 0.4263], ["N", 0.0, 0.0, 0.4263], ["N", 0.1667, 0.3333, 0.4263], ["N", 0.3333, 0.6667, 0.4263], ["N", 0.3333, 0.1667, 0.4263], ["N", 0.5, 0.5, 0.4263], ["N", 0.6667, 0.8333, 0.4263], ["N", 0.5, 0.0, 0.4263], ["N", 0.6667, 0.3333, 0.4263], ["N", 0.8333, 0.6667, 0.4263], ["N", 0.8333, 0.1667, 0.4263], ["Ga", 0.0, 0.5, 0.3838], ["Ga", 0.1667, 0.8333, 0.3838], ["Ga", 0.0, 0.0, 0.3838], ["Ga", 0.1667, 0.3333, 0.3838], ["Ga", 0.3333, 0.6667, 0.3838], ["Ga", 0.3333, 0.1667, 0.3838], ["Ga", 0.5, 0.5, 0.3838], ["Ga", 0.6667, 0.8333, 0.3838], ["Ga", 0.5, 0.0, 0.3838], ["Ga", 0.6667, 0.3333, 0.3838], ["Ga", 0.8333, 0.6667, 0.3838], ["Ga", 0.8333, 0.1667, 0.3838], ["N", 0.1667, 0.6667, 0.3699], ["N", 0.3333, 1.0, 0.3699], ["N", 0.1667, 0.1667, 0.3699], ["N", 0.3333, 0.5, 0.3699], ["N", 0.5, 0.8333, 0.3699], ["N", 0.5, 0.3333, 0.3699], ["N", 0.6667, 0.6667, 0.3699], ["N", 0.8333, 1.0, 0.3699], ["N", 0.6667, 0.1667, 0.3699], ["N", 0.8333, 0.5, 0.3699], ["N", 0.0, 0.8333, 0.3699], ["N", 1.0, 0.3333, 0.3699], ["H", 0.3333, 1.0, 0.3477], ["H", 0.1667, 0.1667, 0.3477], ["H", 0.3333, 0.5, 0.3477], ["H", 0.5, 0.8333, 0.3477], ["H", 0.6667, 0.6667, 0.3477], ["H", 0.6667, 0.1667, 0.3477], ["H", 0.8333, 0.5, 0.3477], ["H", 0.0, 0.8333, 0.3477], ["H", 1.0, 0.3333, 0.3477], ["Ga", 0.9943, 0.4983, 0.0001], ["Ga", 0.1681, 0.8339, 0.0009], ["Ga", 0.0037, 0.0038, 0.9989], ["Ga", 0.1627, 0.332, 0.9994], ["Ga", 0.3298, 0.6637, 0.9996], ["Ga", 0.3315, 0.1629, 0.0032], ["Ga", 0.4959, 0.4971, 1.0], ["Ga", 0.6679, 0.8357, 0.9991], ["Ga", 0.5003, 0.0011, 0.0013], ["Ga", 0.6619, 0.3338, 0.0005], ["Ga", 0.8323, 0.6694, 0.0006], ["Ga", 0.8337, 0.1715, 0.9994], ["N", 0.163, 0.6635, 0.0136], ["N", 0.3341, 0.9967, 0.0156], ["N", 0.1651, 0.1674, 0.0143], ["N", 0.3295, 0.4987, 0.0132], ["N", 0.4995, 0.8315, 0.0133], ["N", 0.4983, 0.3335, 0.0153], ["N", 0.6628, 0.667, 0.0132], ["N", 0.835, 0.0035, 0.0129], ["N", 0.6658, 0.1681, 0.0139], ["N", 0.8285, 0.5018, 0.0141], ["N", 0.0021, 0.8364, 0.0135], ["N", 0.998, 0.3343, 0.0142], ["Ga", 0.1662, 0.6659, 0.0562], ["Ga", 0.3336, 0.9993, 0.0573], ["Ga", 0.1658, 0.1667, 0.0565], ["Ga", 0.3327, 0.4996, 0.056], ["Ga", 0.5002, 0.8327, 0.0561], ["Ga", 0.5004, 0.3338, 0.0569], ["Ga", 0.6659, 0.6667, 0.056], ["Ga", 0.8339, 0.0007, 0.0557], ["Ga", 0.6669, 0.1671, 0.0564], ["Ga", 0.8327, 0.5003, 0.0564], ["Ga", 0.0007, 0.8343, 0.0562], ["Ga", 0.9998, 0.3334, 0.0563], ["N", 0.0, 0.5, 0.0703], ["N", 0.1667, 0.8333, 0.0703], ["N", 0.0, 0.0, 0.0703], ["N", 0.1667, 0.3333, 0.0703], ["N", 0.3333, 0.6667, 0.0703], ["N", 0.3333, 0.1667, 0.0703], ["N", 0.5, 0.5, 0.0703], ["N", 0.6667, 0.8333, 0.0703], ["N", 0.5, 0.0, 0.0703], ["N", 0.6667, 0.3333, 0.0703], ["N", 0.8333, 0.6667, 0.0703], ["N", 0.8333, 0.1667, 0.0703], ["Ga", 0.0, 0.5, 0.1128], ["Ga", 0.1667, 0.8333, 0.1128], ["Ga", 0.0, 0.0, 0.1128], ["Ga", 0.1667, 0.3333, 0.1128], ["Ga", 0.3333, 0.6667, 0.1128], ["Ga", 0.3333, 0.1667, 0.1128], ["Ga", 0.5, 0.5, 0.1128], ["Ga", 0.6667, 0.8333, 0.1128], ["Ga", 0.5, 0.0, 0.1128], ["Ga", 0.6667, 0.3333, 0.1128], ["Ga", 0.8333, 0.6667, 0.1128], ["Ga", 0.8333, 0.1667, 0.1128], ["N", 0.1667, 0.6667, 0.1267], ["N", 0.3333, 1.0, 0.1267], ["N", 0.1667, 0.1667, 0.1267], ["N", 0.3333, 0.5, 0.1267], ["N", 0.5, 0.8333, 0.1267], ["N", 0.5, 0.3333, 0.1267], ["N", 0.6667, 0.6667, 0.1267], ["N", 0.8333, 1.0, 0.1267], ["N", 0.6667, 0.1667, 0.1267], ["N", 0.8333, 0.5, 0.1267], ["N", 0.0, 0.8333, 0.1267], ["N", 1.0, 0.3333, 0.1267], ["Ga", 0.1667, 0.6667, 0.1692], ["Ga", 0.3333, 1.0, 0.1692], ["Ga", 0.1667, 0.1667, 0.1692], ["Ga", 0.3333, 0.5, 0.1692], ["Ga", 0.5, 0.8333, 0.1692], ["Ga", 0.5, 0.3333, 0.1692], ["Ga", 0.6667, 0.6667, 0.1692], ["Ga", 0.8333, 1.0, 0.1692], ["Ga", 0.6667, 0.1667, 0.1692], ["Ga", 0.8333, 0.5, 0.1692], ["Ga", 0.0, 0.8333, 0.1692], ["Ga", 1.0, 0.3333, 0.1692], ["N", 0.0, 0.5, 0.1831], ["N", 0.1667, 0.8333, 0.1831], ["N", 0.0, 0.0, 0.1831], ["N", 0.1667, 0.3333, 0.1831], ["N", 0.3333, 0.6667, 0.1831], ["N", 0.3333, 0.1667, 0.1831], ["N", 0.5, 0.5, 0.1831], ["N", 0.6667, 0.8333, 0.1831], ["N", 0.5, 0.0, 0.1831], ["N", 0.6667, 0.3333, 0.1831], ["N", 0.8333, 0.6667, 0.1831], ["N", 0.8333, 0.1667, 0.1831], ["Ga", 0.0, 0.5, 0.2257], ["Ga", 0.1667, 0.8333, 0.2257], ["Ga", 0.0, 0.0, 0.2257], ["Ga", 0.1667, 0.3333, 0.2257], ["Ga", 0.3333, 0.6667, 0.2257], ["Ga", 0.3333, 0.1667, 0.2257], ["Ga", 0.5, 0.5, 0.2257], ["Ga", 0.6667, 0.8333, 0.2257], ["Ga", 0.5, 0.0, 0.2257], ["Ga", 0.6667, 0.3333, 0.2257], ["Ga", 0.8333, 0.6667, 0.2257], ["Ga", 0.8333, 0.1667, 0.2257], ["N", 0.1667, 0.6667, 0.2396], ["N", 0.3333, 1.0, 0.2396], ["N", 0.1667, 0.1667, 0.2396], ["N", 0.3333, 0.5, 0.2396], ["N", 0.5, 0.8333, 0.2396], ["N", 0.5, 0.3333, 0.2396], ["N", 0.6667, 0.6667, 0.2396], ["N", 0.8333, 1.0, 0.2396], ["N", 0.6667, 0.1667, 0.2396], ["N", 0.8333, 0.5, 0.2396], ["N", 0.0, 0.8333, 0.2396], ["N", 1.0, 0.3333, 0.2396], ["H", 0.3333, 1.0, 0.2617], ["H", 0.1667, 0.1667, 0.2617], ["H", 0.3333, 0.5, 0.2617], ["H", 0.5, 0.8333, 0.2617], ["H", 0.6667, 0.6667, 0.2617], ["H", 0.6667, 0.1667, 0.2617], ["H", 0.8333, 0.5, 0.2617], ["H", 0.0, 0.8333, 0.2617], ["H", 1.0, 0.3333, 0.2617], ["O", 0.1766, 0.8487, 0.6501], ["Ta", 0.3405, 0.7388, 0.7891], ["Ta", 0.846, 0.8463, 0.9364], ["O", 0.64, 0.3215, 0.9595], ["O", 0.1179, 0.4291, 0.7161], ["O", 0.6196, 0.8379, 0.7037], ["O", 0.451, 0.7479, 0.7562], ["O", 0.5938, 0.0336, 0.7458], ["Ta", 0.4583, 0.0566, 0.7286], ["O", 0.5057, 0.9805, 0.9599], ["O", 0.6573, 0.9001, 0.7911], ["O", 0.3453, 0.4253, 0.8504], ["O", 0.2883, 0.1491, 0.6478], ["O", 0.0823, 0.9835, 0.7614], ["Ta", 0.2819, 0.2658, 0.8745], ["Ta", 0.8098, 0.3456, 0.9353], ["O", 0.3569, 0.4099, 0.7609], ["Ta", 0.6783, 0.1867, 0.6696], ["O", 0.1011, 0.1243, 0.8633], ["O", 0.9367, 0.3562, 0.7624], ["O", 0.6404, 0.8231, 0.8567], ["Hf", 0.8156, 0.9866, 0.6762], ["O", 0.4259, 0.7033, 0.8226], ["O", 0.4062, 0.9276, 0.7949], ["Hf", 0.4236, 0.0753, 0.826], ["O", 0.3984, 0.1481, 0.7514], ["O", 0.6998, 0.8669, 0.9584], ["O", 0.139, 0.3356, 0.8931], ["O", 0.8351, 0.3695, 0.697], ["O", 0.3291, 0.6755, 0.9587], ["Hf", 0.0147, 0.4846, 0.7955], ["O", 0.1679, 0.227, 0.8068], ["Ta", 0.8942, 0.529, 0.6708], ["O", 0.2289, 0.5151, 0.7916], ["O", 0.1461, 0.0142, 0.6997], ["O", 0.4849, 0.3996, 0.8985], ["O", 0.9816, 0.8407, 0.9084], ["Hf", 0.6818, 0.019, 0.9306], ["O", 0.9899, 0.0247, 0.6484], ["O", 0.2691, 0.6202, 0.8779], ["O", 0.8757, 0.8845, 0.8196], ["O", 0.7054, 0.7135, 0.9076], ["Ta", 0.9721, 0.004, 0.7335], ["Hf", 0.4564, 0.3026, 0.9412], ["O", 0.2626, 0.8495, 0.9043], ["Ta", 0.5032, 0.6867, 0.6731], ["O", 0.019, 0.5191, 0.6472], ["Hf", 0.0807, 0.0272, 0.8263], ["Ta", 0.6811, 0.7941, 0.819], ["O", 0.2473, 0.0439, 0.8052], ["O", 0.3148, 0.8887, 0.7101], ["O", 0.5416, 0.1792, 0.6984], ["O", 0.9427, 0.4697, 0.9619], ["Ta", 0.2707, 0.408, 0.7254], ["O", 0.4058, 0.5745, 0.7054], ["Ta", 0.1638, 0.1814, 0.6696], ["Hf", 0.9228, 0.2736, 0.7244], ["O", 0.1278, 0.3082, 0.9604], ["Ta", 0.652, 0.8862, 0.7477], ["O", 0.7632, 0.4785, 0.9141], ["Hf", 0.2562, 0.1844, 0.773], ["Hf", 0.4492, 0.7922, 0.8679], ["O", 0.5931, 0.601, 0.8079], ["Ta", 0.0866, 0.467, 0.8766], ["O", 0.3715, 0.7008, 0.6509], ["O", 0.1267, 0.2122, 0.743], ["O", 0.3359, 0.1463, 0.9644], ["O", 0.8849, 0.8859, 0.7004], ["O", 0.5304, 0.0501, 0.6481], ["O", 0.2989, 0.3003, 0.6978], ["O", 0.7203, 0.3573, 0.6483], ["O", 0.5166, 0.5524, 0.651], ["O", 0.0024, 0.0077, 0.9576], ["O", 0.1665, 0.322, 0.6474], ["Ta", 0.3458, 0.8319, 0.9407], ["O", 0.8131, 0.1523, 0.6468], ["O", 0.1118, 0.8841, 0.8503], ["O", 0.2544, 0.2039, 0.9159], ["O", 0.9422, 0.3791, 0.9058], ["O", 0.8394, 0.4973, 0.7994], ["O", 0.8449, 0.0739, 0.7442], ["O", 0.5056, 0.8607, 0.9105], ["O", 0.7886, 0.8361, 0.7506], ["Ta", 0.6687, 0.542, 0.8926], ["O", 0.2078, 0.8403, 0.9617], ["O", 0.6122, 0.2373, 0.8238], ["O", 0.477, 0.4626, 0.9609], ["O", 0.8363, 0.635, 0.6493], ["O", 0.7471, 0.1102, 0.6976], ["O", 0.4492, 0.3293, 0.8008], ["O", 0.3652, 0.174, 0.8581], ["O", 0.0315, 0.4252, 0.8383], ["O", 0.9983, 0.1519, 0.6966], ["O", 0.0079, 0.679, 0.6978], ["Hf", 0.6541, 0.4275, 0.8156], ["O", 0.6749, 0.178, 0.9138], ["O", 0.0221, 0.6131, 0.8784], ["Ta", 0.0947, 0.8002, 0.8853], ["Ta", 0.1559, 0.8587, 0.6889], ["O", 0.6709, 0.8372, 0.6487], ["O", 0.8381, 0.714, 0.9617], ["O", 0.7052, 0.5362, 0.8539], ["O", 0.1482, 0.6856, 0.7857], ["Hf", 0.365, 0.4605, 0.8078], ["Hf", 0.0702, 0.1883, 0.928], ["O", 0.427, 0.9404, 0.8536], ["O", 0.8619, 0.0287, 0.9159], ["O", 0.8113, 0.1838, 0.9591]]}, "structure_after_r2scan": {"lattice_angstrom": [[9.567, 5.524, 0.0], [-9.567, 5.524, 0.0], [0.0, 0.0, 46.037]], "sites_fractional": [["Ga", 0.0055, 0.5027, 0.607], ["Ga", 0.1702, 0.837, 0.6095], ["Ga", 0.0003, 0.0022, 0.6093], ["Ga", 0.1685, 0.3338, 0.6086], ["Ga", 0.3385, 0.6717, 0.6108], ["Ga", 0.3313, 0.165, 0.6095], ["Ga", 0.5034, 0.5055, 0.6116], ["Ga", 0.67, 0.8351, 0.6087], ["Ga", 0.5046, 0.005, 0.609], ["Ga", 0.6736, 0.3384, 0.6082], ["Ga", 0.835, 0.6659, 0.61], ["Ga", 0.8349, 0.1666, 0.6081], ["N", 0.1733, 0.6716, 0.5959], ["N", 0.3363, 0.0016, 0.5955], ["N", 0.1669, 0.1668, 0.5944], ["N", 0.3363, 0.5037, 0.5965], ["N", 0.5034, 0.8371, 0.5958], ["N", 0.5021, 0.3364, 0.5978], ["N", 0.6701, 0.6676, 0.5958], ["N", 0.8345, 0.0002, 0.5946], ["N", 0.67, 0.1711, 0.5943], ["N", 0.8385, 0.5034, 0.5943], ["N", 0.0015, 0.8344, 0.5965], ["N", 0.0023, 0.3343, 0.5952], ["Ga", 0.1685, 0.668, 0.5532], ["Ga", 0.3339, 0.0003, 0.5532], ["Ga", 0.1664, 0.1664, 0.5528], ["Ga", 0.3341, 0.5009, 0.5537], ["Ga", 0.5004, 0.8339, 0.5533], ["Ga", 0.5, 0.334, 0.5539], ["Ga", 0.6672, 0.6666, 0.5534], ["Ga", 0.8335, 0.9998, 0.5527], ["Ga", 0.667, 0.1671, 0.5526], ["Ga", 0.8338, 0.5007, 0.5525], ["Ga", 0.9999, 0.8334, 0.5536], ["Ga", 0.0002, 0.333, 0.5528], ["N", 0.0, 0.5, 0.5391], ["N", 0.1667, 0.8333, 0.5391], ["N", 0.0, 0.0, 0.5391], ["N", 0.1667, 0.3333, 0.5391], ["N", 0.3333, 0.6667, 0.5391], ["N", 0.3333, 0.1667, 0.5391], ["N", 0.5, 0.5, 0.5391], ["N", 0.6667, 0.8333, 0.5391], ["N", 0.5, 0.0, 0.5391], ["N", 0.6667, 0.3333, 0.5391], ["N", 0.8333, 0.6667, 0.5391], ["N", 0.8333, 0.1667, 0.5391], ["Ga", 0.0, 0.5, 0.4966], ["Ga", 0.1667, 0.8333, 0.4966], ["Ga", 0.0, 0.0, 0.4966], ["Ga", 0.1667, 0.3333, 0.4966], ["Ga", 0.3333, 0.6667, 0.4966], ["Ga", 0.3333, 0.1667, 0.4966], ["Ga", 0.5, 0.5, 0.4966], ["Ga", 0.6667, 0.8333, 0.4966], ["Ga", 0.5, 0.0, 0.4966], ["Ga", 0.6667, 0.3333, 0.4966], ["Ga", 0.8333, 0.6667, 0.4966], ["Ga", 0.8333, 0.1667, 0.4966], ["N", 0.1667, 0.6667, 0.4827], ["N", 0.3333, 1.0, 0.4827], ["N", 0.1667, 0.1667, 0.4827], ["N", 0.3333, 0.5, 0.4827], ["N", 0.5, 0.8333, 0.4827], ["N", 0.5, 0.3333, 0.4827], ["N", 0.6667, 0.6667, 0.4827], ["N", 0.8333, 1.0, 0.4827], ["N", 0.6667, 0.1667, 0.4827], ["N", 0.8333, 0.5, 0.4827], ["N", 0.0, 0.8333, 0.4827], ["N", 1.0, 0.3333, 0.4827], ["Ga", 0.1667, 0.6667, 0.4402], ["Ga", 0.3333, 1.0, 0.4402], ["Ga", 0.1667, 0.1667, 0.4402], ["Ga", 0.3333, 0.5, 0.4402], ["Ga", 0.5, 0.8333, 0.4402], ["Ga", 0.5, 0.3333, 0.4402], ["Ga", 0.6667, 0.6667, 0.4402], ["Ga", 0.8333, 1.0, 0.4402], ["Ga", 0.6667, 0.1667, 0.4402], ["Ga", 0.8333, 0.5, 0.4402], ["Ga", 0.0, 0.8333, 0.4402], ["Ga", 1.0, 0.3333, 0.4402], ["N", 0.0, 0.5, 0.4263], ["N", 0.1667, 0.8333, 0.4263], ["N", 0.0, 0.0, 0.4263], ["N", 0.1667, 0.3333, 0.4263], ["N", 0.3333, 0.6667, 0.4263], ["N", 0.3333, 0.1667, 0.4263], ["N", 0.5, 0.5, 0.4263], ["N", 0.6667, 0.8333, 0.4263], ["N", 0.5, 0.0, 0.4263], ["N", 0.6667, 0.3333, 0.4263], ["N", 0.8333, 0.6667, 0.4263], ["N", 0.8333, 0.1667, 0.4263], ["Ga", 0.0, 0.5, 0.3838], ["Ga", 0.1667, 0.8333, 0.3838], ["Ga", 0.0, 0.0, 0.3838], ["Ga", 0.1667, 0.3333, 0.3838], ["Ga", 0.3333, 0.6667, 0.3838], ["Ga", 0.3333, 0.1667, 0.3838], ["Ga", 0.5, 0.5, 0.3838], ["Ga", 0.6667, 0.8333, 0.3838], ["Ga", 0.5, 0.0, 0.3838], ["Ga", 0.6667, 0.3333, 0.3838], ["Ga", 0.8333, 0.6667, 0.3838], ["Ga", 0.8333, 0.1667, 0.3838], ["N", 0.1667, 0.6667, 0.3699], ["N", 0.3333, 1.0, 0.3699], ["N", 0.1667, 0.1667, 0.3699], ["N", 0.3333, 0.5, 0.3699], ["N", 0.5, 0.8333, 0.3699], ["N", 0.5, 0.3333, 0.3699], ["N", 0.6667, 0.6667, 0.3699], ["N", 0.8333, 1.0, 0.3699], ["N", 0.6667, 0.1667, 0.3699], ["N", 0.8333, 0.5, 0.3699], ["N", 0.0, 0.8333, 0.3699], ["N", 1.0, 0.3333, 0.3699], ["H", 0.3333, 1.0, 0.3477], ["H", 0.1667, 0.1667, 0.3477], ["H", 0.3333, 0.5, 0.3477], ["H", 0.5, 0.8333, 0.3477], ["H", 0.6667, 0.6667, 0.3477], ["H", 0.6667, 0.1667, 0.3477], ["H", 0.8333, 0.5, 0.3477], ["H", 0.0, 0.8333, 0.3477], ["H", 1.0, 0.3333, 0.3477], ["Ga", 0.9921, 0.4952, 0.0001], ["Ga", 0.1673, 0.832, 0.0008], ["Ga", 0.0023, 0.0009, 0.9985], ["Ga", 0.1612, 0.3293, 0.9991], ["Ga", 0.3282, 0.6612, 0.9998], ["Ga", 0.3302, 0.161, 0.003], ["Ga", 0.4947, 0.4944, 1.0], ["Ga", 0.6669, 0.8327, 0.9989], ["Ga", 0.4987, 0.998, 0.0008], ["Ga", 0.6603, 0.3309, 0.0005], ["Ga", 0.8315, 0.6672, 0.0007], ["Ga", 0.8322, 0.168, 0.9994], ["N", 0.1611, 0.6608, 0.0137], ["N", 0.3337, 0.9951, 0.0155], ["N", 0.1635, 0.1649, 0.0142], ["N", 0.3283, 0.4962, 0.0132], ["N", 0.4985, 0.8291, 0.0133], ["N", 0.4971, 0.3311, 0.0154], ["N", 0.6619, 0.6647, 0.0133], ["N", 0.834, 0.0007, 0.0128], ["N", 0.6644, 0.1651, 0.0138], ["N", 0.8269, 0.4993, 0.0141], ["N", 0.0013, 0.8345, 0.0135], ["N", 0.9968, 0.3316, 0.0141], ["Ga", 0.1658, 0.6656, 0.0561], ["Ga", 0.3337, 0.9992, 0.0571], ["Ga", 0.1655, 0.1665, 0.0563], ["Ga", 0.3324, 0.4992, 0.0559], ["Ga", 0.5001, 0.8326, 0.0559], ["Ga", 0.5002, 0.3335, 0.0569], ["Ga", 0.6657, 0.6664, 0.0559], ["Ga", 0.8338, 0.0005, 0.0556], ["Ga", 0.6665, 0.1666, 0.0563], ["Ga", 0.8324, 0.5, 0.0564], ["Ga", 0.0006, 0.8342, 0.0561], ["Ga", 0.9997, 0.333, 0.0562], ["N", 0.0, 0.5, 0.0703], ["N", 0.1667, 0.8333, 0.0703], ["N", 0.0, 0.0, 0.0703], ["N", 0.1667, 0.3333, 0.0703], ["N", 0.3333, 0.6667, 0.0703], ["N", 0.3333, 0.1667, 0.0703], ["N", 0.5, 0.5, 0.0703], ["N", 0.6667, 0.8333, 0.0703], ["N", 0.5, 0.0, 0.0703], ["N", 0.6667, 0.3333, 0.0703], ["N", 0.8333, 0.6667, 0.0703], ["N", 0.8333, 0.1667, 0.0703], ["Ga", 0.0, 0.5, 0.1128], ["Ga", 0.1667, 0.8333, 0.1128], ["Ga", 0.0, 0.0, 0.1128], ["Ga", 0.1667, 0.3333, 0.1128], ["Ga", 0.3333, 0.6667, 0.1128], ["Ga", 0.3333, 0.1667, 0.1128], ["Ga", 0.5, 0.5, 0.1128], ["Ga", 0.6667, 0.8333, 0.1128], ["Ga", 0.5, 0.0, 0.1128], ["Ga", 0.6667, 0.3333, 0.1128], ["Ga", 0.8333, 0.6667, 0.1128], ["Ga", 0.8333, 0.1667, 0.1128], ["N", 0.1667, 0.6667, 0.1267], ["N", 0.3333, 1.0, 0.1267], ["N", 0.1667, 0.1667, 0.1267], ["N", 0.3333, 0.5, 0.1267], ["N", 0.5, 0.8333, 0.1267], ["N", 0.5, 0.3333, 0.1267], ["N", 0.6667, 0.6667, 0.1267], ["N", 0.8333, 1.0, 0.1267], ["N", 0.6667, 0.1667, 0.1267], ["N", 0.8333, 0.5, 0.1267], ["N", 0.0, 0.8333, 0.1267], ["N", 1.0, 0.3333, 0.1267], ["Ga", 0.1667, 0.6667, 0.1692], ["Ga", 0.3333, 1.0, 0.1692], ["Ga", 0.1667, 0.1667, 0.1692], ["Ga", 0.3333, 0.5, 0.1692], ["Ga", 0.5, 0.8333, 0.1692], ["Ga", 0.5, 0.3333, 0.1692], ["Ga", 0.6667, 0.6667, 0.1692], ["Ga", 0.8333, 1.0, 0.1692], ["Ga", 0.6667, 0.1667, 0.1692], ["Ga", 0.8333, 0.5, 0.1692], ["Ga", 0.0, 0.8333, 0.1692], ["Ga", 1.0, 0.3333, 0.1692], ["N", 0.0, 0.5, 0.1831], ["N", 0.1667, 0.8333, 0.1831], ["N", 0.0, 0.0, 0.1831], ["N", 0.1667, 0.3333, 0.1831], ["N", 0.3333, 0.6667, 0.1831], ["N", 0.3333, 0.1667, 0.1831], ["N", 0.5, 0.5, 0.1831], ["N", 0.6667, 0.8333, 0.1831], ["N", 0.5, 0.0, 0.1831], ["N", 0.6667, 0.3333, 0.1831], ["N", 0.8333, 0.6667, 0.1831], ["N", 0.8333, 0.1667, 0.1831], ["Ga", 0.0, 0.5, 0.2257], ["Ga", 0.1667, 0.8333, 0.2257], ["Ga", 0.0, 0.0, 0.2257], ["Ga", 0.1667, 0.3333, 0.2257], ["Ga", 0.3333, 0.6667, 0.2257], ["Ga", 0.3333, 0.1667, 0.2257], ["Ga", 0.5, 0.5, 0.2257], ["Ga", 0.6667, 0.8333, 0.2257], ["Ga", 0.5, 0.0, 0.2257], ["Ga", 0.6667, 0.3333, 0.2257], ["Ga", 0.8333, 0.6667, 0.2257], ["Ga", 0.8333, 0.1667, 0.2257], ["N", 0.1667, 0.6667, 0.2396], ["N", 0.3333, 1.0, 0.2396], ["N", 0.1667, 0.1667, 0.2396], ["N", 0.3333, 0.5, 0.2396], ["N", 0.5, 0.8333, 0.2396], ["N", 0.5, 0.3333, 0.2396], ["N", 0.6667, 0.6667, 0.2396], ["N", 0.8333, 1.0, 0.2396], ["N", 0.6667, 0.1667, 0.2396], ["N", 0.8333, 0.5, 0.2396], ["N", 0.0, 0.8333, 0.2396], ["N", 1.0, 0.3333, 0.2396], ["H", 0.3333, 1.0, 0.2617], ["H", 0.1667, 0.1667, 0.2617], ["H", 0.3333, 0.5, 0.2617], ["H", 0.5, 0.8333, 0.2617], ["H", 0.6667, 0.6667, 0.2617], ["H", 0.6667, 0.1667, 0.2617], ["H", 0.8333, 0.5, 0.2617], ["H", 0.0, 0.8333, 0.2617], ["H", 1.0, 0.3333, 0.2617], ["O", 0.1743, 0.8407, 0.6498], ["Ta", 0.3327, 0.721, 0.789], ["Ta", 0.8428, 0.8359, 0.9357], ["O", 0.6343, 0.3122, 0.96], ["O", 0.1164, 0.417, 0.7179], ["O", 0.6191, 0.826, 0.7042], ["O", 0.4472, 0.7342, 0.7563], ["O", 0.5914, 0.021, 0.7465], ["Ta", 0.4575, 0.0411, 0.7275], ["O", 0.501, 0.9713, 0.9597], ["O", 0.6519, 0.888, 0.792], ["O", 0.343, 0.409, 0.8509], ["O", 0.2847, 0.1386, 0.6479], ["O", 0.0605, 0.9798, 0.7706], ["Ta", 0.2722, 0.2439, 0.8736], ["Ta", 0.8038, 0.3356, 0.9354], ["O", 0.3584, 0.4056, 0.7607], ["Ta", 0.679, 0.1802, 0.6699], ["O", 0.1009, 0.1052, 0.8592], ["O", 0.9272, 0.3397, 0.7622], ["O", 0.6335, 0.7983, 0.8577], ["Hf", 0.8149, 0.9751, 0.678], ["O", 0.4177, 0.6824, 0.8229], ["O", 0.3999, 0.9062, 0.7976], ["Hf", 0.4247, 0.0602, 0.8285], ["O", 0.3865, 0.1202, 0.7506], ["O", 0.6972, 0.8581, 0.9585], ["O", 0.1241, 0.3127, 0.8911], ["O", 0.8357, 0.3607, 0.6965], ["O", 0.3223, 0.6669, 0.959], ["Hf", 0.0088, 0.4708, 0.795], ["O", 0.1741, 0.2234, 0.8063], ["Ta", 0.891, 0.5219, 0.6707], ["O", 0.2206, 0.5, 0.792], ["O", 0.1467, 0.0016, 0.7009], ["O", 0.4798, 0.3916, 0.899], ["O", 0.9751, 0.8279, 0.9072], ["Hf", 0.676, 0.0074, 0.9304], ["O", 0.9869, 0.013, 0.6493], ["O", 0.2609, 0.6009, 0.8788], ["O", 0.8669, 0.8596, 0.8206], ["O", 0.6976, 0.7001, 0.9088], ["Ta", 0.9721, 0.997, 0.7367], ["Hf", 0.4528, 0.2968, 0.941], ["O", 0.2519, 0.8346, 0.9043], ["Ta", 0.5021, 0.6796, 0.6731], ["O", 0.0177, 0.514, 0.6474], ["Hf", 0.0762, 0.0042, 0.8216], ["Ta", 0.6749, 0.7765, 0.8194], ["O", 0.2603, 0.0416, 0.8053], ["O", 0.316, 0.8733, 0.7088], ["O", 0.5443, 0.173, 0.6989], ["O", 0.9356, 0.4599, 0.9623], ["Ta", 0.2719, 0.3988, 0.7252], ["O", 0.4024, 0.5646, 0.7048], ["Ta", 0.1618, 0.1711, 0.6701], ["Hf", 0.919, 0.2639, 0.7241], ["O", 0.1263, 0.3012, 0.9602], ["Ta", 0.6472, 0.8731, 0.7491], ["O", 0.7558, 0.4657, 0.9143], ["Hf", 0.268, 0.1831, 0.7738], ["Hf", 0.4444, 0.7705, 0.8685], ["O", 0.5897, 0.5863, 0.808], ["Ta", 0.0778, 0.4509, 0.8761], ["O", 0.3708, 0.6954, 0.6511], ["O", 0.1351, 0.1975, 0.7425], ["O", 0.3305, 0.1426, 0.9643], ["O", 0.8859, 0.8793, 0.7031], ["O", 0.5308, 0.0447, 0.6481], ["O", 0.2999, 0.2909, 0.6975], ["O", 0.7193, 0.3513, 0.6484], ["O", 0.5163, 0.5455, 0.6511], ["O", 0.9991, 0.0001, 0.9574], ["O", 0.1638, 0.3116, 0.648], ["Ta", 0.3403, 0.8221, 0.9403], ["O", 0.8144, 0.1466, 0.6476], ["O", 0.1115, 0.8696, 0.8482], ["O", 0.2448, 0.1914, 0.9154], ["O", 0.9401, 0.3691, 0.9068], ["O", 0.836, 0.4848, 0.7992], ["O", 0.8456, 0.0646, 0.7448], ["O", 0.5, 0.8473, 0.9108], ["O", 0.7842, 0.8246, 0.7525], ["Ta", 0.663, 0.5306, 0.8925], ["O", 0.2078, 0.8369, 0.962], ["O", 0.6093, 0.2247, 0.824], ["O", 0.4748, 0.4555, 0.9611], ["O", 0.8355, 0.6305, 0.6494], ["O", 0.7426, 0.0985, 0.6982], ["O", 0.4494, 0.3215, 0.7996], ["O", 0.3693, 0.1588, 0.8605], ["O", 0.0226, 0.4122, 0.8378], ["O", 0.9973, 0.1435, 0.6971], ["O", 0.0059, 0.6688, 0.6982], ["Hf", 0.6515, 0.4154, 0.8155], ["O", 0.6699, 0.1673, 0.914], ["O", 0.0152, 0.5994, 0.8781], ["Ta", 0.088, 0.787, 0.8838], ["Ta", 0.1554, 0.8472, 0.6888], ["O", 0.6713, 0.8316, 0.6491], ["O", 0.8381, 0.7079, 0.9617], ["O", 0.7, 0.5209, 0.8539], ["O", 0.1418, 0.6716, 0.7846], ["Hf", 0.3584, 0.4474, 0.8087], ["Hf", 0.0635, 0.1793, 0.9281], ["O", 0.4297, 0.9239, 0.8555], ["O", 0.8559, 0.0166, 0.9157], ["O", 0.807, 0.1734, 0.9591]]}, "definitions": "The barrier for holes is the channel's valence edge less the insulator's, and that for electrons is the insulator's conduction edge less the channel's. By our own rule, the glass's valence edge passes over one filled level for every 20 anions, which in oxides usually puts it 0.2 to 0.7 eV under the highest, and with nitrogen can put it further. Its conduction edge passes over up to as many empty levels that are spread over fewer than ten atoms.", "run_times": ["r²SCAN and HSE06 on the channel's crystal (4 atoms): 11 s on 16 vCPUs (Intel Xeon).", "melt, quench and vibrations of the glass with PET-MAD, 6 runs (99 atoms): 2,014 to 2,420 s each on 4 vCPUs (AMD EPYC).", "r²SCAN relaxation of the glass in the DFT code, 6 runs (99 atoms): 110 to 450 s each on 16 vCPUs (AMD EPYC, Intel Xeon).", "levels of the glass in the DFT code, once with HSE06 and twice with dielectric-dependent PBE0, 6 runs (99 atoms): 310 to 580 s each on 16 vCPUs (AMD EPYC, Intel Xeon).", "melt and quench of the insulator on the channel with PET-MAD, 10 runs (276 atoms): 1,112 to 1,823 s each on 16 vCPUs (AMD EPYC, Intel Xeon).", "r²SCAN relaxation of the stack in the DFT code, 10 runs (366 atoms): 374 to 1,353 s each on 16 vCPUs (AMD EPYC, Intel Xeon)."]}